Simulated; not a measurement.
{"formula": "Tl2URu3O12", "space_group": "P1", "property": "Mössbauer parameters", "of": {"nucleus": "99Ru"}, "method": {"name": "r²SCAN", "program": "dft", "known_error": "In our tests its isomer shifts missed 11 measured ones by 0.06 mm/s on average, of a range of 1.9."}, "notes": ["The parameters are for atoms at rest. Velocities are for the γ ray of 89.4 keV. The coupling is eQVzz, for the excited level's tabulated quadrupole moment Q of +231 mb (Stone, IAEA, INDC(NDS)-0833, 2021). A site's number counts its element's sites in the structure's order.", "The hyperfine field rests on the calculated magnetic order, leaves out its orbital and dipolar parts, which can be as large, and isn't given as a value. In our tests on two oxides, with parallel spins, it was 0.9 and 2.9 times the measured one.", "The isomer shift is against Ru metal, from the density at the nucleus by a straight line that is fitted to the measured shifts of 11 sites. Four of those are complex ions, which we calculated in salts of our own choice. We haven't compared this nucleus's calculated couplings with measured ones.", "Spin–orbit coupling is left out, which can move the gradients at and beside Tl and U. In our tests it moved some heavy elements' by next to nothing, and Bi's in Bi₂Se₃ by over half.", "The gradients are those of the magnetic state, whose order, uneven filling of the orbitals or slight distortion can give a site a gradient or an asymmetry that the structure's symmetry forbids.", "The gradient at Ru depends on how its open d shell is filled, which spin–orbit coupling, left out here, can change. In our tests on four salts of Fe with nearly degenerate d orbitals, the splittings were mostly 1.6 to 3 times too large.", "The remaining notes are on the crystal's structure and ground state.", "Without a U, r²SCAN can turn an insulating oxide or halide with moments into a metal.", "The magnetic orders were compared without spin–orbit coupling, which is strong on Ru, and can change which is lowest.", "r²SCAN can give a metal moments that are too large, or that the real one lacks, and can choose the wrong order."], "values": {"sites": {"Ru1": {"isomer_shift_mm_per_s": 0.12, "quadrupole_coupling_mm_per_s": -0.31, "Vzz_1e21_V_per_m2": -4.0, "asymmetry": 0.51, "Vzz_axis": "at 23° to its shortest bond (to O)", "contact_hyperfine_field_T": null}, "Ru2": {"isomer_shift_mm_per_s": 0.11, "quadrupole_coupling_mm_per_s": -0.28, "Vzz_1e21_V_per_m2": -3.62, "asymmetry": 0.56, "Vzz_axis": "at 20° to its shortest bond (to O)", "contact_hyperfine_field_T": null}, "Ru3": {"isomer_shift_mm_per_s": 0.09, "quadrupole_coupling_mm_per_s": 0.18, "Vzz_1e21_V_per_m2": 2.37, "asymmetry": 0.76, "Vzz_axis": "at 84° to its shortest bond (to O)", "contact_hyperfine_field_T": null}, "Ru4": {"isomer_shift_mm_per_s": 0.08, "quadrupole_coupling_mm_per_s": -0.25, "Vzz_1e21_V_per_m2": -3.21, "asymmetry": 0.19, "Vzz_axis": "at 28° to its shortest bond (to O)", "contact_hyperfine_field_T": null}, "Ru5": {"isomer_shift_mm_per_s": 0.09, "quadrupole_coupling_mm_per_s": 0.2, "Vzz_1e21_V_per_m2": 2.55, "asymmetry": 0.68, "Vzz_axis": "towards a neighbouring O", "contact_hyperfine_field_T": null}, "Ru6": {"isomer_shift_mm_per_s": 0.1, "quadrupole_coupling_mm_per_s": -0.23, "Vzz_1e21_V_per_m2": -2.97, "asymmetry": 0.67, "Vzz_axis": "at 24° to its shortest bond (to O)", "contact_hyperfine_field_T": null}}, "mean_isomer_shift_mm_per_s": 0.1}, "structure": {"cell": {"a": 7.176, "b": 7.525, "c": 10.398, "alpha": 86.56, "beta": 89.76, "gamma": 89.9}, "sites": [["Tl", "1a", 0, 0, 0], ["Tl", "1a", 0.0037, 0.3713, 0.1794], ["Tl", "1a", 0.4932, 0.4032, 0.4547], ["Tl", "1a", 0.5042, 0.849, 0.6782], ["U", "1a", 0.0021, 0.0133, 0.5055], ["U", "1a", 0.5019, 0.5126, 0.005], ["Ru", "1a", 0.0003, 0.5141, 0.5076], ["Ru", "1a", 0.2476, 0.2654, 0.7566], ["Ru", "1a", 0.2543, 0.766, 0.2569], ["Ru", "1a", 0.501, 0.0137, 0.0066], ["Ru", "1a", 0.7505, 0.2639, 0.7555], ["Ru", "1a", 0.7525, 0.7644, 0.2557], ["O", "1a", 0.0005, 0.2439, 0.8199], ["O", "1a", 0.0025, 0.7761, 0.1881], ["O", "1a", 0.0084, 0.279, 0.4352], ["O", "1a", 0.1864, 0.5823, 0.3815], ["O", "1a", 0.1998, 0.9469, 0.3744], ["O", "1a", 0.2008, 0.442, 0.6217], ["O", "1a", 0.2046, 0.0797, 0.6361], ["O", "1a", 0.2995, 0.0749, 0.8884], ["O", "1a", 0.2995, 0.4421, 0.8749], ["O", "1a", 0.3011, 0.5743, 0.138], ["O", "1a", 0.3033, 0.9423, 0.1209], ["O", "1a", 0.4973, 0.2471, 0.0695], ["O", "1a", 0.5011, 0.2634, 0.7016], ["O", "1a", 0.5023, 0.7553, 0.3047], ["O", "1a", 0.5064, 0.7787, 0.9372], ["O", "1a", 0.6967, 0.4461, 0.8737], ["O", "1a", 0.6998, 0.0781, 0.8874], ["O", "1a", 0.7043, 0.9482, 0.1205], ["O", "1a", 0.7087, 0.579, 0.1354], ["O", "1a", 0.7986, 0.0742, 0.6365], ["O", "1a", 0.8043, 0.9419, 0.3742], ["O", "1a", 0.8082, 0.5761, 0.3829], ["O", "1a", 0.8198, 0.4331, 0.6258], ["O", "1a", 0.9966, 0.7459, 0.5698]], "relaxed_in": "r²SCAN", "starting_structure": "a calculated one from the Alexandria database"}, "ground_state": {"method": "r²SCAN", "program": "dft", "energy_above_hull_meV_per_atom": 69, "magnetic_order": "ferrimagnetic"}, "notes_on_the_results": {"notes": ["At Ru1 the calculation gives a contact hyperfine field of −37.1 T, counted as positive along the crystal's net spin moment.", "At Ru2 the calculation gives a contact hyperfine field of −38.4 T, counted as positive along the crystal's net spin moment.", "At Ru3 the calculation gives a contact hyperfine field of +36.8 T, counted as positive along the crystal's net spin moment.", "At Ru4 the calculation gives a contact hyperfine field of −38.0 T, counted as positive along the crystal's net spin moment.", "At Ru5 the calculation gives a contact hyperfine field of +36.2 T, counted as positive along the crystal's net spin moment.", "At Ru6 the calculation gives a contact hyperfine field of −38.4 T, counted as positive along the crystal's net spin moment.", "By Löwdin's projections, Ru1's d orbitals hold 5.95 electrons, and dxy + dx²−y² − (dxz + dyz)/2 − dz² is −0.03, with z along the axis of Vzz; Ru2's d orbitals hold 5.95 electrons, and dxy + dx²−y² − (dxz + dyz)/2 − dz² is −0.03, with z along the axis of Vzz; Ru4's d orbitals hold 5.96 electrons, and dxy + dx²−y² − (dxz + dyz)/2 − dz² is 0.00, with z along the axis of Vzz. These counts move charge from anions to cations, so they compare only between sites with like neighbours, and to about 0.03 electron. A positive imbalance makes Vzz more positive, but uneven p orbitals, which aren't counted, often outweigh it.", "The remaining notes are on the crystal's structure and ground state.", "The crystal's relaxation began in space group R-3m with 18 atoms in the primitive cell, and didn't keep that symmetry."]}, "run_times": {"this_property": ["r²SCAN single point with electric field gradients, 2 runs (36 atoms, spin-polarised): 5.9 min (96 k-points) and 22 min (192 k-points) on 16 vCPUs (Intel Xeon).", "r²SCAN single point (36 atoms, 168 k-points, spin-polarised): 18 min on 16 vCPUs (Intel Xeon).", "Together these used 12 vCPU-hours."]}}